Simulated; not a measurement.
{"formula": "Rb3Pu3TaSe8", "space_group": "R-3m", "property": "magnetic ground state among collinear orders", "method": {"name": "r²SCAN+rVV10", "program": "dft", "known_error": "On compounds of Ce, Yb and the actinides in our tests, it told rightly whether a magnet has a net moment or is an antiferromagnet in 29 of 41, and gave moments to 30 of 43 that have no magnetic order. Its competing phases and elements may have used any of our builds. Put on one zero, their energies agreed within 0.13 meV per atom in nine of ten, but about one magnetic run in fifty ended in another state."}, "notes": ["The moments are spins alone, and a site's is that within a sphere whose radius is about 0.4 of its atom's shortest bond.", "A label such as Se1 counts that element's sites, in the structure's order.", "The values with spin–orbit coupling rest on a further run, with no atom moved and the spins started along c. All the others leave it out. A small change in an actinide's spin doesn't show that the coupling matters little.", "The polarisation is averaged over about 0.1 eV.", "A partly filled 5f shell has several states in r²SCAN, and a calculation can end in one that is up to 0.1 eV per atom above the lowest, with another gap and another ranking of the magnetic orders.", "The moments on plutonium are the spins alone, without the orbital moment, which opposes the spin and is usually as large or larger. The real moments on plutonium, and their order, may be quite different, or they may vanish. With five 5f electrons plutonium's real moment is about 1 μB at most, and with six it is zero, so a larger spin here doesn't mean a larger real moment.", "r²SCAN+rVV10 can give a metal moments that are too large, or that the real one lacks, and can choose the wrong order."], "caution": "Some of these results are doubtful; see the notes after them.", "values": {"magnetic_order": "ferromagnetic", "kind_of_order_is_decided_in_this_method": false, "net_moment_μB_per_formula_unit": 16.0, "magnetisation_T": 0.39, "site_moments_μB": {"Pu": 4.86, "Ta": 0.55, "Se1": -0.07, "Se2": -0.06}, "spin_polarisation_at_fermi_level_percent": 100, "whole_band_gap_of_the_insulating_spin_eV": 2.25, "with_spin_orbit": {"sizes_of_spin_moments_μB": {"Pu": 4.67, "Ta": 0.57}, "net_spin_moment_μB_per_formula_unit": 15.54}, "without_it_on_the_same_k_points": {"sizes_of_spin_moments_μB": {"Pu": 4.87, "Ta": 0.53}, "net_spin_moment_μB_per_formula_unit": 16.0}, "list_of_orders": [{"order": "parallel spins", "energy_meV_per_magnetic_atom": 0}, {"order": "spins opposed in none of the Pu–Pu pairs at 4.16 Å and all at 8.38 Å", "energy_meV_per_magnetic_atom": 0.5}, {"order": "spins opposed in 2/3 of the Pu–Pu pairs at 4.16 Å and 2/3 at 8.38 Å", "energy_meV_per_magnetic_atom": 13.7}, {"order": "spins opposed in 2/3 of the Pu–Pu pairs at 4.16 Å and 1/3 at 8.38 Å", "energy_meV_per_magnetic_atom": 17.6}]}, "structure": {"cell": {"a": 8.32, "c": 24.093}, "sites": [["Rb", "9d", 0.5, 0, 0.5], ["Pu", "9e", 0.5, 0, 0], ["Ta", "3a", 0, 0, 0], ["Se", "6c", 0, 0, 0.2655], ["Se", "18h", 0.1514, 0.8486, 0.0621]], "relaxed_in": "r²SCAN+rVV10", "starting_structure": "a calculated one from the Alexandria database"}, "ground_state": {"method": "r²SCAN+rVV10", "program": "dft", "energy_above_hull_meV_per_atom": 77}, "notes_on_the_results": {"notes": ["By their coarse meshes of k-points, the list's energies can be several meV off.", "The magnetic order is undecided, since the lowest states are too close to rank with confidence. One of them has opposed spins and no net moment, and the values are for another.", "This is the lowest state found from 13 collinear starts (one more did not converge). The list's distances and energies, per Pu or Ta atom, are from rougher runs with fewer k-points, on the structure relaxed from parallel spins. With the full k-points, and relaxed only where that promised a gain, the best other state lies 0.1 meV per Pu or Ta atom higher. The list leaves out further states, from +21 up.", "The Ta ions lie on a symmetry axis and, by a rough count from the net moment, may have their d level partly filled. Uniform strains that split it led to no clearly lower state, but no run started from a Jahn–Teller distortion that alternates from ion to ion. So r²SCAN+rVV10 could have missed a gap that needs such a distortion, or an order of the orbitals or charges.", "It is a half-metal, with its gap in the minority spin. r²SCAN puts the filled 5f levels of plutonium too high and the empty ones too low, which can close a gap, and then makes its magnetic order and spin polarisation unreliable.", "Spin–orbit coupling takes the ground state's density of states at the Fermi level from 0.47 to 0.36 per eV per atom."]}}